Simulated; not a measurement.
{"formula": "Sc2Au3Al5", "space_group": "Cmc2_1", "property": "Mössbauer parameters", "of": {"nucleus": "197Au"}, "method": {"name": "r²SCAN", "program": "dft", "known_error": "Those of linear gold(I) were 11 to 38% too small, and those of square-planar gold(III) up to 1.9 mm/s off, most of all where the measured one is near zero."}, "notes": ["Spin–orbit coupling is left out, which can move the gradients at and beside Au. In our tests it moved some heavy elements' by next to nothing, and Bi's in Bi₂Se₃ by over half.", "Where the asymmetry is near 1, the signs and Vzz's axis say little.", "The line was fitted to shifts from −1.47 to +2.45 mm/s, so one outside that range may be further off."], "structure": {"cell": {"a": 4.21, "b": 24.583, "c": 6.856}, "sites": [["Sc", "4a", 0, 0.0192, 0], ["Sc", "4a", 0, 0.3259, 0.0226], ["Au", "4a", 0, 0.1076, 0.7469], ["Au", "4a", 0, 0.2738, 0.546], ["Au", "4a", 0, 0.4516, 0.7746], ["Al", "4a", 0, 0.1009, 0.3643], ["Al", "4a", 0, 0.2068, 0.8368], ["Al", "4a", 0, 0.2087, 0.2487], ["Al", "4a", 0, 0.3792, 0.4935], ["Al", "4a", 0, 0.4476, 0.1591]], "relaxed_in": "r²SCAN", "starting_structure": "a calculated one from the Alexandria database"}, "values": {"sites": {"Au1": {"isomer_shift_mm_per_s": null, "quadrupole_splitting_mm_per_s": 1.19, "Vzz_1e21_V_per_m2": 10.1, "asymmetry": 0.81, "Vzz_axis": "at 44° to its shortest bond (to Al)"}, "Au2": {"isomer_shift_mm_per_s": null, "quadrupole_splitting_mm_per_s": 0.73, "Vzz_1e21_V_per_m2": 6.56, "asymmetry": 0.54, "Vzz_axis": "at 60° to its shortest bond (to Al)"}, "Au3": {"isomer_shift_mm_per_s": null, "quadrupole_splitting_mm_per_s": -0.67, "Vzz_1e21_V_per_m2": -5.56, "asymmetry": 0.93, "Vzz_axis": "along a"}}}, "ground_state": {"method": "r²SCAN", "program": "dft", "energy_above_hull_meV_per_atom": 0, "magnetic_order": "none"}, "notes_on_the_results": {"notes": ["The parameters are for atoms at rest. Velocities are for the γ ray of 77.3 keV. The splitting has the sign of eQVzz, for the ground level's tabulated quadrupole moment Q of +547 mb (Stone, IAEA, INDC(NDS)-0833, 2021). A site's number counts its element's sites in the structure's order.", "At Au1 the isomer shift comes out as +5.41 mm/s.", "At Au2 the isomer shift comes out as +5.08 mm/s.", "At Au3 the isomer shift comes out as +5.20 mm/s.", "By Löwdin's projections in the DFT code, Au1's d orbitals hold 9.51 electrons, and dxy + dx²−y² − (dxz + dyz)/2 − dz² is 0.00, with z along the axis of Vzz; Au2's d orbitals hold 9.50 electrons, and dxy + dx²−y² − (dxz + dyz)/2 − dz² is 0.00, with z along the axis of Vzz; Au3's d orbitals hold 9.51 electrons, and dxy + dx²−y² − (dxz + dyz)/2 − dz² is 0.00, with z along the axis of Vzz. These counts move charge from anions to cations, so they compare only between sites with like neighbours, and to about 0.03 electron. A positive imbalance makes Vzz more positive, but uneven p orbitals, which aren't counted, often outweigh it.", "The isomer shift is against a source in Pt, from the density at the nucleus by a straight line that is fitted to the measured shifts of 12 sites. It misses those by nearly a fifth of their range, so the shift isn't given as a value."]}, "run_times": {"this_property": ["r²SCAN single point with electric field gradients (20 atoms, 560 k-points): 1.9 min on 4 vCPUs (Intel Xeon).", "r²SCAN single point with electric field gradients on a coarser k-mesh as a check (20 atoms, 288 k-points): 96 s on 4 vCPUs (Intel Xeon).", "r²SCAN single point (20 atoms, 288 k-points): 27 s on 16 vCPUs (AMD EPYC).", "Together these used 21 vCPU-minutes."]}}